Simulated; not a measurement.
{"formula": "MnCo4In", "space_group": "F-43m", "property": "relaxed structure and formation energy", "method": {"name": "r²SCAN", "program": "our DFT code", "known_error": "On magnetic metals in our tests, it missed measured formation enthalpies by 0.08 eV per atom and volumes by 2% on average. Its competing phases and elements may have used any of our builds. Put on one zero, their energies agreed within 0.13 meV per atom in nine of ten, but about one magnetic run in fifty ended in another state."}, "notes": ["A learned potential took the relaxation's first steps, and DFT finished it. No distortion of lower symmetry was looked for, except any that an order of spins or orbitals brings, so the crystal may be unstable against one.", "The hull is built from a list of measured and predicted phases of these elements, in the same method. Most of those were relaxed by a learned potential and then loosely by DFT, which in a few left the potential's cell as it was.", "In our tests the cohesive energies of 22 transition metals missed by 0.4 eV per atom on average, and a compound carries its elements' errors in proportion.", "The states at the Fermi level are averaged over about 0.1 eV.", "Our list of phases has no other structure of this formula, so none was compared.", "r²SCAN puts the magnetic metals Cr, Fe and Co too low in energy beside many of their compounds, so one that has been made can seem unstable, most of all where that element is among its competing phases. In our tests, the formation energies of CoSb, Co₂P, Zr₂Co, HfCo₂, FeGe, FeSi and Cr₃Si lay about 0.1 to 0.2 eV per atom above measured ones, but those of Pt's alloys with Cr or Fe (CrPt₃, FePt, FePt₃ and Fe₃Pt) lay about as far below.", "r²SCAN can give a metal moments that are too large, or that the real one lacks, and can choose the wrong order."], "structure": {"cell": {"a": 6.779}, "sites": [["Mn", "4a", 0, 0, 0], ["Co", "16e", 0.6258, 0.6258, 0.6258], ["In", "4c", 0.25, 0.25, 0.25]], "relaxed_in": "r²SCAN", "before_relaxation": {"source": "a calculated one from the Alexandria database", "space_group": "F-43m", "cell": {"a": 6.788}, "sites": [["Mn", "4a", 0, 0, 0], ["Co", "16e", 0.6255, 0.6255, 0.6255], ["In", "4c", 0.25, 0.25, 0.25]]}}, "values": {"formation_energy_eV_per_atom": -0.001, "energy_above_hull_meV_per_atom": 77, "cohesive_energy_eV_per_atom": 4.09, "band_gap_eV": 0.0, "states_at_fermi_level_per_eV_per_atom": 0.88, "unenhanced_sommerfeld_coefficient_mJ_per_K2_per_mol_of_atoms": 2.07, "density_g_per_cm3": 8.64, "volume_Å3_per_atom": 12.98, "magnetic_order": "ferromagnetic", "kind_of_order_is_decided_in_this_method": true, "net_moment_μB_per_formula_unit": 10.79, "dimensions_of_bonding": 3, "is_polar": false, "nearest_neighbours_Å": {"Co–Co": 2.38, "Co–In": 2.81, "Mn–Co": 2.81}, "neighbours": {"Mn": "12 Co at 2.81 Å and 4 In at 2.94 Å", "Co": "6 Co (3 at 2.38 and 3 at 2.41 Å), 3 Mn at 2.81 Å and 3 In at 2.81 Å [icosahedron]", "In": "12 Co at 2.81 Å and 4 Mn at 2.94 Å"}, "lowest_mixture_of_other_formulas": [{"formula": "MnCo2", "space_group": "Cmmm", "share_of_atoms": 0.5, "formation_energy_eV_per_atom": -0.151, "structure_is_from": "our own calculations"}, {"formula": "Co", "share_of_atoms": 0.278}, {"formula": "CoIn3", "space_group": "P4_2/mnm", "share_of_atoms": 0.222, "formation_energy_eV_per_atom": -0.011, "structure_is_from": "the Materials Project"}], "energy_above_that_mixture_meV_per_atom": 77}, "repeats": [{"of": "relaxation and ground state", "report": ["VASP relaxed MnCo₄In again in r²SCAN, from our DFT code's structure but with its own starting spins, with VASP's own PAW files and energies of the elements. Our DFT code's values are in brackets.", "It has space group F-43m, with a = 6.777 Å (6.779 Å).", "Formation energy: 0.001 eV per atom (−0.001).", "Volume: 12.97 Å³ per atom (12.98).", "Gap: 0.00 eV (0.00).", "Net moment: 10.77 μB per formula unit (10.79).", "Largest site moment: 3.78 μB (3.78).", "Magnetism: ferromagnetic, with a net moment of 10.77 μB per formula unit (μ₀M = 1.613 T). The moments within atomic spheres, whose radii are about 0.4 of each atom's shortest bond and so grow with it, are Mn 3.78, Co 1.92, In −0.07 μB.", "This is the lowest state found from ten collinear starts. On the structure relaxed from parallel spins, rougher runs with fewer k-points give the states these energies in meV per Mn or Co atom, by the share of pairs that are opposed: parallel, 0; none of Co–Co at 2.38 Å, half at 2.41 Å and 1/4 of Co–Mn at 2.81 Å, +132; none of Co–Co at 2.38 Å, half at 2.41 Å and 3/4 of Co–Mn at 2.81 Å, +149; Co opposed to Mn (none of Co–Co at 2.38 Å, none at 2.41 Å and all of Co–Mn at 2.81 Å), +153. With each relaxed and with the full k-points, the best other state lies 121 meV per Mn or Co atom higher. The list leaves out further states, from +159 up."], "run_times": {"this_calculation": ["The learned potential PET-OMat, finite-difference Hessian to precondition DFT's relaxation, 4 runs: from 9 s (6 atoms) to 13 s (12 atoms) on 4 vCPUs, summing to 46 s."]}}], "notes_on_the_results": {"notes": ["The formation energy is relative to antiferromagnetic δ-Mn (lower in r²SCAN than its usual form), ferromagnetic fcc Co (lower in r²SCAN than its usual form) and tetragonal In."]}, "run_times": {"relaxation_and_ground_state": ["The learned potential PET-OMat, first guess at the structure, which DFT may not use (6 atoms): 9 s on 4 vCPUs (AMD EPYC).", "Our DFT code, r²SCAN single point, 12 runs (spin-polarised): from 4 s to 23 s (both of those: 6 atoms, 432 k-points, light settings) on 4 vCPUs, summing to 2.5 min.", "Our DFT code, r²SCAN single point, 3 runs (12 atoms, spin-polarised): from 14 s (578 k-points) to 16 s (216 k-points, light settings) on 16 vCPUs, summing to 44 s.", "Our DFT code, r²SCAN relaxation (6 atoms, 8×8×8 k-mesh, spin-polarised, 5 steps): 17 s on 4 vCPUs (Intel Xeon).", "Our DFT code, r²SCAN relaxation, 3 runs (12 atoms, 256 k-points, spin-polarised): from 14 s to 17 s (both of those: 6 steps) on 16 vCPUs (AMD EPYC), summing to 45 s.", "Our DFT code, r²SCAN single point with band energies (6 atoms, 11×11×11 k-mesh, bands at 108 k-points, spin-polarised): 24 s on 4 vCPUs (AMD EPYC).", "Together these used 37 vCPU-minutes."]}}